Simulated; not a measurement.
{"formula": "Na3PuTi2Te6", "space_group": "C2/m", "property": "magnetic ground state among collinear orders", "method": {"name": "r²SCAN+rVV10", "program": "dft", "known_error": "On compounds of Ce, Yb and the actinides in our tests, it told rightly whether a magnet has a net moment or is an antiferromagnet in 29 of 41, and gave moments to 30 of 43 that have no magnetic order."}, "notes": ["The moments are spins alone, and a site's is that within a sphere whose radius is about 0.4 of its atom's shortest bond.", "A label such as Te1 counts that element's sites, in the structure's order.", "The values with spin–orbit coupling rest on a further run, with no atom moved and the spins started along c. All the others leave it out. A small change in an actinide's spin doesn't show that the coupling matters little.", "The polarisation is averaged over about 0.1 eV.", "A partly filled 5f shell has several states in r²SCAN, and a calculation can end in one that is up to 0.1 eV per atom above the lowest, with another gap and another ranking of the magnetic orders. In our tests, r²SCAN's volumes for metals with moments on plutonium ran from 6% too small to 10% too large.", "The moments on plutonium are the spins alone, without the orbital moment, which opposes the spin and is usually as large or larger. The real moments on plutonium, and their order, may be quite different, and in many such metals they vanish. With five 5f electrons plutonium's real moment is about 1 μB at most, and with six it is zero, so a larger spin here doesn't mean a larger real moment.", "r²SCAN+rVV10 can give a metal moments that are too large, or that the real one lacks, and can choose the wrong order."], "caution": "Some of these results are doubtful; see the notes after them.", "structure": {"cell": {"a": 7.344, "b": 12.612, "c": 7.786, "beta": 107.99}, "sites": [["Na", "2a", 0, 0, 0], ["Na", "4g", 0, 0.3451, 0], ["Pu", "2d", 0, 0.5, 0.5], ["Ti", "4h", 0, 0.1714, 0.5], ["Te", "4i", 0.2125, 0, 0.7175], ["Te", "8j", 0.2406, 0.1776, 0.2746]], "relaxed_in": "r²SCAN+rVV10", "starting_structure": "a calculated one from the Alexandria database"}, "values": {"magnetic_order": "ferromagnetic", "kind_of_order_is_decided_in_this_method": false, "net_moment_μB_per_formula_unit": 7.0, "magnetisation_T": 0.24, "site_moments_μB": {"Pu": 5.0, "Ti": 0.93, "Te1": -0.06, "Te2": -0.06}, "spin_polarisation_at_fermi_level_percent": 100, "whole_band_gap_of_the_insulating_spin_eV": 1.12, "with_spin_orbit": {"sizes_of_spin_moments_μB": {"Pu": 4.71, "Ti": 1.01}, "net_spin_moment_μB_per_formula_unit": 6.87}, "without_it_on_the_same_k_points": {"sizes_of_spin_moments_μB": {"Pu": 5.0, "Ti": 0.93}, "net_spin_moment_μB_per_formula_unit": 7.0}, "list_of_orders": [{"order": "parallel spins", "energy_meV_per_magnetic_atom": 0}, {"order": "spins opposed in none of the Pu–Ti pairs at 4.14 Å, none of the Ti–Ti pairs at 4.17 Å and all at 7.77 Å", "energy_meV_per_magnetic_atom": 0.4}, {"order": "spins opposed in none of the Pu–Ti pairs at 4.14 Å, half of the Ti–Ti pairs at 4.17 Å and none at 7.77 Å", "energy_meV_per_magnetic_atom": 8.7}, {"order": "spins opposed in all of the Pu–Ti pairs at 4.14 Å, half of the Ti–Ti pairs at 4.17 Å and half at 7.77 Å", "energy_meV_per_magnetic_atom": 43}, {"order": "Pu opposed to Ti (spins opposed in all of the Pu–Ti pairs at 4.14 Å, none of the Ti–Ti pairs at 4.17 Å and none at 7.77 Å) (3.0 μB on Pu)", "energy_meV_per_magnetic_atom": 279}]}, "ground_state": {"method": "r²SCAN+rVV10", "program": "dft", "energy_above_hull_meV_per_atom": 18}, "notes_on_the_results": {"notes": ["By their coarse meshes of k-points, the list's energies can be several meV off.", "The magnetic order is undecided, since the lowest states are too close to rank with confidence. One of them has opposed spins and no net moment, and the values are for another.", "This is the lowest state found from 13 collinear starts. The list's distances and energies, per Pu or Ti atom, are from rougher runs with fewer k-points, on the structure relaxed from parallel spins. With the full k-points, and relaxed only where that promised a gain, the best other state lies 0.4 meV per Pu or Ti atom higher. The list leaves out further states, from +13.7 up.", "It is a half-metal, with its gap in the minority spin. DFT can miss strong correlation in the 5f bands of plutonium, so the real states at the Fermi level may be quite different.", "The ground state's bands, in r²SCAN+rVV10, touch or overlap only slightly, and that functional can close a real gap.", "Spin–orbit coupling takes the ground state's density of states at the Fermi level from 0.05 to 0.35 per eV per atom."]}}